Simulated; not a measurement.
{"formula": "CaSc3Rh4", "space_group": "R-3m", "property": "orbital make-up of the electronic states", "method": {"name": "r²SCAN, with Löwdin's projections of the states", "program": "our DFT code", "known_error": "In our tests on 61 crystals, our DFT code and VASP agreed within 0.05 eV on a centre and 1 point on a share nine times in ten, but another choice of orbitals often changes a share by 10 to 60% of itself, and typically moves a centre by 0.1 eV, or by 0.3 for an early metal's d and 0.7 for a metal's p."}, "notes": ["Our DFT code projects the states on free atoms' orbitals, made orthogonal by Löwdin's method, and our own script averages over energy, so counts and shares are approximate.", "A shell's centre is the mean energy of the middle 80% of its filled states, over all its element's atoms, and its marks are the means around their 10% and 90% points. Its count includes its share of the bonds, so a formally empty shell has one too.", "Energies are from the Fermi level, and states are counted down to −12 eV, or −17 for Sc 3d. A shell may have gaps between its marks, so its centre is a mean and needn't be a level. Weight in a distant band can pull a mark far out, and the centre too.", "Densities of states are of both spins, and are converged to about 5%, except beside narrow peaks and in dips. Those at the Fermi level are averaged over about 0.1 eV, so beside a steep edge they take in its tail.", "The rest of the states lies in shells that aren't named, such as most elements' outer s, or in no orbital, as between the atoms. Most metals' empty p shells aren't projected on, so their neighbours' counts and shares take in part of that weight.", "The empty d shell of Ca is projected on for the shares, and not for the counts.", "The d shells of Ca and Sc are wide enough to take in part of the neighbours' states, so their weight in the filled states and at the Fermi level can be too high."], "structure": {"cell": {"a": 4.587, "c": 22.587}, "sites": [["Ca", "3a", 0, 0, 0], ["Sc", "3b", 0, 0, 0.5], ["Sc", "6c", 0, 0, 0.249], ["Rh", "6c", 0, 0, 0.1288], ["Rh", "6c", 0, 0, 0.3798]], "relaxed_in": "r²SCAN", "starting_structure": "a calculated one from the Alexandria database"}, "values": {"filled_shells": {"Sc 3d": {"electrons_per_atom": 1.7, "centre_eV": -2.41, "lower_mark_eV": -3.8, "upper_mark_eV": -0.6}, "Rh 4d": {"electrons_per_atom": 8.5, "centre_eV": -2.48, "lower_mark_eV": -3.6, "upper_mark_eV": -1.4}}, "states_at_the_fermi_level_per_eV_per_atom": 0.32, "mean_states_per_eV_per_atom_in_ranges_from_the_fermi_level": {"−1.5 to 0 eV": 0.57, "−0.3 to 0 eV": 0.34, "0 to 0.3 eV": 0.29, "0 to 1.5 eV": 0.54}, "shares_at_the_fermi_level_percent": {"Sc 3d": 37, "Rh 4d": 24, "Ca 3d": 7, "the rest": 32}, "states_at_the_fermi_level_per_eV_per_atom_of_its_element": {"Ca 3d": 0.19, "Sc 3d": 0.31, "Rh 4d": 0.15}}, "ground_state": {"method": "r²SCAN", "program": "our DFT code", "energy_above_hull_meV_per_atom": 34, "magnetic_order": "none"}, "notes_on_the_results": {"notes": ["Within 1.5 eV of the Fermi level the density of states, per eV and atom and averaged over about 0.1 eV, is highest (1.55) at the lower end of that range. Within 1.5 eV of the Fermi level it is lowest (0.28) at +0.25 eV."]}, "run_times": {"this_property": ["Our DFT code, r²SCAN single point with density of states, 2 runs (8 atoms, 9×9×9 k-mesh, 17×17×17 k-mesh for the density of states): 25 to 30 s each on 16 vCPUs (AMD EPYC).", "Of these, the runs added for the analysis of the shells (methods run: r²SCAN) used 8.0 vCPU-minutes.", "Of these, the runs added for the analysis of the Fermi level (methods run: r²SCAN) used 6.7 vCPU-minutes.", "A calculation may also rest on runs that weren't added for it."]}}